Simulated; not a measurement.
{"formula": "PuPdGa", "space_group": "P6_3/mmc", "property": "magnetic ground state among collinear orders", "method": {"name": "r²SCAN", "program": "dft", "known_error": "On compounds of Ce, Yb and the actinides in our tests, it told rightly whether a magnet has a net moment or is an antiferromagnet in 29 of 41, and gave moments to 30 of 43 that have no magnetic order."}, "notes": ["The moments are spins alone, and a site's is that within a sphere whose radius is about 0.4 of its atom's shortest bond.", "The values with spin–orbit coupling rest on a further run, with no atom moved and the spins started along c. All the others leave it out. A small change in an actinide's spin doesn't show that the coupling matters little.", "A partly filled 5f shell has several states in r²SCAN, and a calculation can end in one that is up to 0.1 eV per atom above the lowest, with another gap and another ranking of the magnetic orders. In our tests, r²SCAN's volumes for metals with moments on plutonium ran from 6% too small to 10% too large.", "The moments on plutonium are the spins alone, without the orbital moment, which opposes the spin and is usually as large or larger. The real moments on plutonium, and their order, may be quite different, and in many such metals they vanish. With five 5f electrons plutonium's real moment is about 1 μB at most, and with six it is zero, so a larger spin here doesn't mean a larger real moment.", "DFT can miss strong correlation in the 5f bands of plutonium, so the real states at the Fermi level may be quite different.", "r²SCAN can give a metal moments that are too large, or that the real one lacks, and can choose the wrong order."], "caution": "Some of these results are doubtful; see the notes after them.", "values": {"magnetic_order": "antiferromagnetic", "kind_of_order_is_decided_in_this_method": true, "net_moment_μB_per_formula_unit": 0.0, "site_moments_μB": {"Pu": [4.96, -4.96]}, "with_spin_orbit": {"sizes_of_spin_moments_μB": {"Pu": 4.71}}, "without_it_on_the_same_k_points": {"sizes_of_spin_moments_μB": {"Pu": 4.96}}, "list_of_orders": [{"order": "the ground state's order (spins opposed in half of the Pu–Pu pairs at 3.38 Å and 2/3 at 4.54 Å)", "energy_meV_per_magnetic_atom": -56}, {"order": "spins opposed in none of the Pu–Pu pairs at 3.38 Å and 2/3 at 4.54 Å", "energy_meV_per_magnetic_atom": -53}, {"order": "spins opposed in all of the Pu–Pu pairs at 3.38 Å and 2/3 at 4.54 Å", "energy_meV_per_magnetic_atom": -50}, {"order": "parallel spins", "energy_meV_per_magnetic_atom": 0}]}, "structure": {"cell": {"a": 4.538, "c": 6.765}, "sites": [["Pu", "2a", 0, 0, 0], ["Pd", "2c", "1/3", "2/3", 0.25], ["Ga", "2d", "1/3", "2/3", 0.75]], "relaxed_in": "r²SCAN", "starting_structure": "a calculated one from the Alexandria database"}, "ground_state": {"method": "r²SCAN", "program": "dft", "energy_above_hull_meV_per_atom": 35}, "notes_on_the_results": {"notes": ["By their coarse meshes of k-points, the list's energies can be several meV off.", "The crystal's relaxation moved far from the starting structure.", "The crystal lies 35 meV per atom above another structure of this formula, one built by analogy with a form of CePdGa, in space group Pnma.", "Spins are opposed in half of the Pu–Pu pairs at 3.38 Å and in 2/3 at 4.54 Å. The spins form (101) layers 1.7 Å apart, two up and two down.", "This is the lowest state found from 12 collinear starts. The list's distances and energies, per Pu, are from rougher runs with fewer k-points, on one structure close to the final one. With the two compared states relaxed and with the full k-points, this state lies 13.4 meV per Pu below parallel spins. The list leaves out further states, from +16.6 up.", "In its magnetic order, a distortion strains the crystal by up to 0.3% and shifts atoms by up to 0.02 Å, which is averaged out in the structure that is given.", "Spin–orbit coupling takes the ground state's density of states at the Fermi level from 0.55 to 0.71 per eV per atom. So large a change may come from a sharp peak, and is then unreliable."]}}